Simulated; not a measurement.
{"formula": "Rb2CoV2O7", "space_group": "P-42_1m", "property": "orbital make-up of the electronic states", "method": {"name": "r²SCAN+U (U = 2.3 eV on Co and 1 eV on V), with Löwdin's projections of the states", "program": "our DFT code", "known_error": "In our tests on eleven compounds of Cr to Ni, VASP's U, which acts on other orbitals than our DFT code's, gave the d states 1 to 9 points more of the valence edge, in one made the lowest empty state another band's, and moved the d states' centre up by up to 0.4 eV and the anion's p down by up to 0.6 in the five where those were compared, while another choice of orbitals often changes a share by 10 to 60% of itself."}, "notes": ["Our DFT code projects the states on free atoms' orbitals, made orthogonal by Löwdin's method, and our own script averages over energy, so counts and shares are approximate.", "A shell's centre is the mean energy of the middle 80% of its filled states, over all its element's atoms, and its marks are the means around their 10% and 90% points. Its count includes its share of the bonds, so a formally empty shell has one too.", "What a shell has below the lowest energy that is counted, as in the 2s bands of N, O and F, is left out, so its count can be short.", "Energies are from the valence-band top, and states are counted down to −12 eV, or −17 for Rb 4p. A shell may have gaps between its marks, so its centre is a mean and needn't be a level. Weight in a distant band can pull a mark far out, and the centre too.", "The U lowers the filled states of the shell that it acts on and raises the empty ones, so these figures depend on its size.", "The shares of the highest filled and the lowest empty state are means over any states that are degenerate with them. Those within 0.3 eV can differ, since a flatter band nearby can outweigh that state.", "The rest of the states lies in shells that aren't named, such as most elements' outer s, or in no orbital, as between the atoms. Most metals' empty p shells aren't projected on, so their neighbours' counts and shares take in part of that weight.", "These states are calculated without spin–orbit coupling, which would split Rb 4p.", "The remaining notes are on the crystal's structure and ground state.", "In our tests on oxides, the gap in r²SCAN with a U missed measured ones by 0.5 eV on average, and was about as often too wide as too narrow.", "r²SCAN+U can choose the wrong magnetic order, or give one to a crystal that really has none."], "caution": "The crystal's structure or ground state is in some doubt; see the notes after the results.", "structure": {"cell": {"a": 8.509, "c": 5.903}, "sites": [["Rb", "4e", 0.1602, 0.6602, 0.4909], ["Co", "2a", 0, 0, 0], ["V", "4e", 0.358, 0.858, 0.0447], ["O", "2c", 0, 0.5, 0.8588], ["O", "4e", 0.3538, 0.8538, 0.7659], ["O", "8f", 0.0877, 0.1814, 0.8404]], "relaxed_in": "r²SCAN+U (U = 2.3 eV on Co and 1 eV on V)", "starting_structure": "a guess, made by putting other elements into another crystal's structure, and relaxing or resizing it with learned potentials"}, "values": {"filled_shells": {"Rb 4p": {"electrons_per_atom": 6.0, "centre_eV": -9.26, "lower_mark_eV": -9.4, "upper_mark_eV": -9.1}, "Co 3d": {"electrons_per_atom": 7.1, "centre_eV": -2.61, "lower_mark_eV": -5.2, "upper_mark_eV": -0.3}, "V 3d": {"electrons_per_atom": 2.9, "centre_eV": -3.81, "lower_mark_eV": -5.0, "upper_mark_eV": -2.2}, "O 2p": {"electrons_per_atom": 4.9, "centre_eV": -2.9, "lower_mark_eV": -4.7, "upper_mark_eV": -1.3}}, "shares_within_0.3_eV_of_the_valence_band_top_percent": {"Co 3d": 68, "O 2p": 26, "V 3d": 5, "the rest": 1}, "shares_within_0.3_eV_of_the_conduction_band_bottom_percent": {"V 3d": 67, "O 2p": 24, "Co 3d": 5, "the rest": 4}, "shares_of_the_highest_filled_state_percent": {"Co 3d": 67, "O 2p": 26, "V 3d": 7, "the rest": 1}, "shares_of_the_lowest_empty_state_percent": {"V 3d": 64, "O 2p": 20, "Co 3d": 11, "the rest": 4}, "other_spins_edge_below_the_valence_band_top_eV": 0.31, "other_spins_edge_above_the_conduction_band_bottom_eV": 0.07, "top_and_bottom_have_opposite_spins": false}, "ground_state": {"method": "r²SCAN+U", "program": "our DFT code", "energy_above_hull_meV_per_atom": 0, "magnetic_order": "ferromagnetic", "kind_of_order_is_decided_in_this_method": false}, "notes_on_the_results": {"notes": ["The highest energy at which Rb 4p holds most of the states is −9.09 eV, and the next band begins 3.75 eV above that.", "The remaining notes are on the crystal's structure and ground state.", "The magnetic order is undecided, since the lowest states are too close to rank with confidence.", "The electrons with a U may settle in several states, and this is the lowest that a search found in this cell."]}, "run_times": {"this_property": ["Our DFT code, r²SCAN+U single point with density of states (24 atoms, 45 k-points, 490-point k-mesh for the density of states, spin-polarised): 2.7 min on 16 vCPUs (Intel Xeon)."]}}